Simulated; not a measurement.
{"formula": "BaAg2SbSe4", "space_group": "I222", "property": "magnetic ground state among collinear orders", "method": {"name": "r²SCAN+rVV10", "program": "dft", "known_error": "On metals with no moment on V to Ni or in an f shell in our tests, it told rightly whether a magnet has a net moment or is an antiferromagnet in 4 of 7, gave moments to 7 of 18 that have no magnetic order, and made weak magnets' moments several times too large. Its competing phases and elements may have used any of our builds. Put on one zero, their energies agreed within 0.13 meV per atom in nine of ten, but about one magnetic run in fifty ended in another state."}, "notes": ["The moments are spins alone, and a site's is that within a sphere whose radius is about 0.4 of its atom's shortest bond.", "The values leave out spin–orbit coupling."], "caution": "Some of these results are doubtful; see the notes after them.", "structure": {"cell": {"a": 7.129, "b": 7.543, "c": 8.376}, "sites": [["Ag", "4i", 0, 0, 0.322], ["Ba", "2b", 0.5, 0, 0], ["Sb", "2d", 0, 0.5, 0], ["Se", "8k", 0.2116, 0.2961, 0.1823]], "relaxed_in": "r²SCAN+rVV10", "starting_structure": "a calculated one from the Alexandria database"}, "values": {"magnetic_order": "antiferromagnetic", "kind_of_order_is_decided_in_this_method": false, "net_moment_μB_per_formula_unit": 0.0, "site_moments_μB": {"Sb": [0.08, -0.08], "Se": [0.1, -0.1]}, "list_of_orders": [{"order": "the ground state's order", "energy_meV_per_magnetic_atom": -4.1}, {"order": "parallel spins", "energy_meV_per_magnetic_atom": -2.7}, {"order": "no moments", "energy_meV_per_magnetic_atom": 0}]}, "ground_state": {"method": "r²SCAN+rVV10", "program": "dft", "energy_above_hull_meV_per_atom": 91}, "notes_on_the_results": {"notes": ["By their coarse meshes of k-points, the list's energies can be several meV off.", "The magnetic order is undecided, since the lowest states are too close to rank with confidence. One of them has a net moment of 0.9 μB per formula unit, and the values are for another. Spins are parallel out to 2.64 Å, and opposed in half of the Se–Se pairs at 3.80 Å and in half at 3.98 Å. DFT often gives a metal weak moments that the real one lacks, so this one's may not be real.", "This is the lowest state found from six collinear starts. The list's distances and energies, per Sb or Se atom, are from rougher runs with fewer k-points, on the structure relaxed from parallel spins. With the two compared states relaxed and with the full k-points, this state lies 0.9 meV per Sb or Se atom below parallel spins.", "In its magnetic order, a distortion strains the crystal by up to 0.3%, which is averaged out in the structure that is given."]}}